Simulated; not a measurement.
{"formula": "Ba8RhPt3", "space_group": "R-3m", "property": "electric field gradients and quadrupole couplings", "method": {"name": "r²SCAN+rVV10", "program": "dft", "known_error": "These runs use's own PAW data, which differ from the ground state's."}, "notes": ["The gradients are for atoms at rest. Vzz is the tensor's principal value of largest size. A coupling is the size of eQVzz/h, for the isotope's tabulated quadrupole moment Q (Stone, IAEA, INDC(NDS)-0833, 2021). A site's number counts its element's sites in the structure's order.", "Spin–orbit coupling is left out, which can move the gradients at and beside Pt. In our tests it moved some heavy elements' by next to nothing, and Bi's in Bi₂Se₃ by over half.", "We haven't compared a gradient at Pt with measurement, so the known error doesn't cover it."], "caution": "Some of these results are doubtful; see the notes after them.", "values": {"sites": {"Ba1": {"Vzz_1e21_V_per_m2": 1.35, "asymmetry": 0.0, "isotope": "137Ba", "quadrupole_coupling_size_MHz": 7.69, "highest_NQR_line_MHz": 3.84}, "Ba2": {"Vzz_1e21_V_per_m2": 2.2, "asymmetry": 0.03, "isotope": "137Ba", "quadrupole_coupling_size_MHz": 12.5, "highest_NQR_line_MHz": 6.27}, "Rh": {"Vzz_1e21_V_per_m2": -1.14, "asymmetry": 0.0}, "Pt": {"Vzz_1e21_V_per_m2": -4.91, "asymmetry": 0.09, "Vzz_axis": "at 70° to its shortest bond (to Ba)"}}}, "structure": {"cell": {"a": 9.088, "c": 21.904}, "sites": [["Ba", "6c", 0, 0, 0.258], ["Ba", "18h", 0.1635, 0.8365, 0.0751], ["Rh", "3a", 0, 0, 0], ["Pt", "9e", 0.5, 0, 0]], "relaxed_in": "r²SCAN+rVV10", "starting_structure": "a calculated one from the Alexandria database"}, "ground_state": {"method": "r²SCAN+rVV10", "program": "dft", "energy_above_hull_meV_per_atom": 2, "magnetic_order": "none"}, "notes_on_the_results": {"notes": ["Among the atoms of Pt, Vzz lies along 3 different directions.", "By Löwdin's projections in the DFT code, Pt's d orbitals hold 9.21 electrons, and dxy + dx²−y² − (dxz + dyz)/2 − dz² is −0.02, with z along the axis of Vzz. These counts move charge from anions to cations, so they compare only between sites with like neighbours, and to about 0.03 electron. A positive imbalance makes Vzz more positive, but uneven p orbitals, which aren't counted, often outweigh it.", "The gradient at Pt is what is left of large parts that cancel.", "At Ba1, Ba2 and Rh, a coarser mesh of k-points may change the gradient by up to a quarter, or by 0.04 × 10²¹ V/m² where it is small."]}, "run_times": {"this_property": ["r²SCAN+rVV10 single point with electric field gradients (12 atoms, 7×7×7 k-mesh): 62 s on 4 vCPUs (Intel Xeon).", "r²SCAN+rVV10 single point with electric field gradients on a coarser k-mesh as a check (12 atoms, 6×6×6 k-mesh): 61 s on 4 vCPUs (Intel Xeon).", "r²SCAN+rVV10 single point (12 atoms, 6×6×6 k-mesh): 22 s on 16 vCPUs (AMD EPYC).", "Together these used 14 vCPU-minutes."]}}